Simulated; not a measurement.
{"material": "amorphous Si₄₃Ca₃₉Al₁₈ oxide", "family": "silicate glasses and oxynitrides", "design": {"base": "Si", "second": "Al", "second_percent": 18, "third": "Ca", "third_percent": 39, "fourth": null, "fourth_percent": 0, "nitrogen": 0}, "nominal_atomic_percent": {"Al": 7.14, "Ca": 15.48, "O": 60.32, "Si": 17.06}, "method": "One cell of this glass, which learned potentials quenched from the melt and DFT then relaxed. One cell's values scatter about the glass's. Springs kept the hot anions from pairing. So fast a quench leaves more disorder than a real glass has, and the composition may really crystallise or unmix. VASP then calculated the cells in r²SCAN+rVV10 at one k-point, without spin. A cell counts as relaxed if no force is over 0.15 eV/Å. A learned potential proposes how the ions follow a strain or a field, and directions in which it slides are pinned. That can leave one cell's modulus a fifth too high. The moduli are Voigt's averages, an upper bound. Neighbours are counted within 1.32 times the cation's usual distance to its three nearest anions, and their means are over the cations. The mean bond length averages each kind of bond's median. The formation energy is from the elements' crystals and molecules, whose runs had their own cutoff and k-meshes, with no correction. The electrons' responses are plain r²SCAN's. The spectrum is of independent electrons on a finer mesh, with the empty bands raised by HSE06's shift. Tauc's line is fitted where α is 30,000 to 200,000 per cm, and no gap is given where it ends well below the cells' lowest transitions. The index is at 633 nm, from ε∞ in a finite field, with that spectrum's dispersion.", "check_against_measurements": {"summary": "Against measurements on dense films and bulk glasses of oxides and oxynitrides, this method's mean error, and its root-mean-square error in a change, were: density 1% low and 5% (45 cases); Young's modulus 18% low and 21% (29 cases); index 1% high and 3% (34 cases); dielectric constant κ 3% low and 37% (76 cases); Tauc gap 13% low and 23% (31 cases, and 1 with no value). Over amorphous materials of all sorts, they were 1% high and 2% for 50 bond lengths, and 1% high and 13% for 53 coordination numbers. No formation energy or thermal conductivity was compared.", "properties": {"density": {"bar": "met", "least_change_taken_as_resolved": "12%"}, "Young's modulus": {"bar": "missed, with an error in a change of 21% (23% among films), against a bar of 11% and 64% for predicting no change", "least_change_taken_as_resolved": "26%"}, "refractive index": {"bar": "missed, with an error in a change of 4.1% among films, against a bar of 3.5% and 19% for predicting no change", "least_change_taken_as_resolved": "7%"}, "dielectric constant κ": {"bar": "missed, with an error in a change of 37% (45% among films), against a bar of 15% and 90% for predicting no change", "least_change_taken_as_resolved": "45%"}, "Tauc gap": {"bar": "missed, with an error in a change of 23%, against a bar of 9% and 39% for predicting no change", "least_change_taken_as_resolved": "26%"}, "mean bond length": {"bar": "missed, with an error in a change of 2.7% among films, against a bar of 2% and 22% for predicting no change", "least_change_taken_as_resolved": "4%"}, "mean coordination number": {"bar": "missed, with an error in a change of 13% (15% among films), against a bar of 10% and 69% for predicting no change", "least_change_taken_as_resolved": "17%"}}}, "atoms_in_the_cell": {"Al": 8, "Ca": 15, "O": 61, "Si": 17}, "density_g_per_cm3": 2.659, "youngs_modulus_gpa": 80.571, "mean_coordination": 4.725, "mean_bond_length_angstrom": 1.998, "formation_energy_ev_per_atom": -3.198, "bulk_modulus_gpa": 65.659, "shear_modulus_gpa": 31.097, "failures": [], "structure_from_the_learned_potential": {"cubic_cell_side_angstrom": 11.245, "positions_angstrom": {"Al": [[2.667, 3.745, 0.969], [8.031, 8.791, 10.694], [9.918, 7.145, 6.599], [5.004, 3.152, 8.135], [5.451, 9.283, 3.952], [8.011, 2.961, 4.461], [9.967, 11.23, 11.098], [7.594, 5.122, 0.452]], "Ca": [[5.365, 3.528, 2.619], [10.586, 0.364, 2.777], [3.22, 8.782, 1.728], [10.783, 2.867, 10.426], [11.184, 4.112, 6.269], [9.584, 5.348, 2.903], [4.986, 0.788, 5.812], [1.378, 5.726, 10.319], [0.077, 7.937, 4.031], [8.389, 10.402, 8.33], [6.588, 6.618, 8.574], [3.071, 0.643, 2.97], [6.766, 11.13, 1.364], [5.166, 9.255, 10.231], [7.142, 6.349, 4.87]], "O": [[1.222, 3.808, 0.07], [8.649, 10.712, 5.858], [4.234, 4.762, 5.454], [5.167, 0.21, 10.974], [2.989, 6.411, 7.108], [1.486, 7.796, 8.725], [10.22, 0.437, 9.351], [8.806, 1.392, 7.615], [10.66, 5.1, 9.513], [8.026, 5.687, 10.12], [6.311, 10.337, 5.051], [8.773, 3.931, 0.971], [10.588, 7.303, 2.055], [6.805, 8.726, 0.747], [0.067, 4.362, 3.921], [9.168, 2.554, 3.173], [8.774, 3.455, 6.007], [1.201, 10.195, 9.979], [4.885, 10.163, 2.562], [8.382, 10.492, 10.671], [1.921, 8.673, 6.189], [6.523, 2.624, 7.405], [6.896, 2.148, 1.797], [1.052, 1.834, 3.272], [7.139, 8.727, 9.168], [4.78, 2.52, 9.69], [10.494, 9.865, 1.014], [7.687, 6.399, 1.681], [2.283, 10.739, 1.19], [2.499, 3.984, 2.697], [7.17, 1.471, 4.893], [9.419, 6.718, 4.985], [11.197, 2.564, 7.984], [4.24, 2.338, 4.309], [8.606, 3.785, 8.598], [10.962, 0.108, 6.834], [5.689, 6.735, 6.514], [1.961, 3.406, 5.239], [3.168, 8.546, 10.645], [7.183, 4.365, 3.861], [0.388, 6.56, 6.665], [5.221, 6.837, 10.252], [8.932, 6.288, 7.777], [2.728, 1.016, 10.273], [10.024, 8.882, 6.891], [6.61, 8.04, 3.391], [3.86, 2.378, 0.943], [10.812, 10.037, 4.496], [4.875, 4.884, 8.052], [5.025, 6.979, 1.591], [3.883, 2.549, 6.889], [4.218, 8.411, 4.806], [8.25, 10.947, 3.18], [3.359, 5.303, 0.338], [9.228, 1.338, 0.829], [3.209, 10.823, 5.069], [1.999, 8.905, 3.575], [0.307, 0.897, 0.209], [0.786, 7.866, 11.218], [5.893, 4.733, 0.57], [9.456, 7.864, 10.914]], "Si": [[7.659, 11.171, 4.628], [1.713, 7.399, 7.148], [10.448, 1.177, 7.939], [9.166, 5.27, 9.04], [10.213, 10.212, 5.939], [4.835, 5.946, 0.255], [1.319, 3.374, 3.648], [6.566, 7.554, 1.859], [1.663, 0.109, 11.097], [3.567, 3.26, 5.456], [2.842, 9.259, 4.913], [1.692, 8.684, 10.1], [4.213, 1.501, 10.791], [8.459, 2.463, 1.692], [8.111, 2.84, 7.375], [10.583, 8.251, 0.755], [4.446, 5.759, 6.742]]}}, "structure_relaxed_by_dft": {"cubic_cell_side_angstrom": 11.234, "positions_angstrom": {"Al": [[2.662, 3.756, 0.982], [8.016, 8.791, 10.661], [9.921, 7.117, 6.588], [5.002, 3.151, 8.131], [5.447, 9.266, 3.968], [7.989, 2.962, 4.459], [9.945, 11.225, 11.092], [7.574, 5.11, 0.451]], "Ca": [[5.342, 3.536, 2.627], [10.604, 0.372, 2.754], [3.211, 8.758, 1.74], [10.766, 2.859, 10.429], [11.154, 4.122, 6.234], [9.584, 5.333, 2.876], [4.998, 0.798, 5.818], [1.371, 5.71, 10.315], [0.072, 7.928, 4.002], [8.393, 10.402, 8.31], [6.578, 6.632, 8.548], [3.083, 0.627, 2.977], [6.768, 11.128, 1.356], [5.154, 9.255, 10.247], [7.164, 6.332, 4.847]], "O": [[1.208, 3.804, 0.099], [8.662, 10.701, 5.842], [4.221, 4.752, 5.427], [5.138, 0.214, 10.982], [3.008, 6.419, 7.089], [1.489, 7.787, 8.718], [10.227, 0.468, 9.358], [8.818, 1.388, 7.592], [10.638, 5.095, 9.55], [7.991, 5.68, 10.105], [6.308, 10.322, 5.063], [8.754, 3.919, 0.968], [10.561, 7.285, 2.037], [6.812, 8.725, 0.742], [0.068, 4.369, 3.905], [9.155, 2.552, 3.179], [8.75, 3.466, 6.0], [1.2, 10.188, 9.977], [4.88, 10.14, 2.572], [8.373, 10.491, 10.639], [1.908, 8.67, 6.194], [6.518, 2.608, 7.41], [6.868, 2.148, 1.819], [1.072, 1.849, 3.235], [7.118, 8.739, 9.138], [4.763, 2.533, 9.69], [10.471, 9.846, 1.004], [7.678, 6.389, 1.675], [2.288, 10.722, 1.197], [2.517, 4.025, 2.709], [7.163, 1.466, 4.898], [9.439, 6.677, 4.97], [11.2, 2.584, 7.948], [4.231, 2.323, 4.304], [8.606, 3.767, 8.604], [10.965, 0.087, 6.847], [5.712, 6.709, 6.471], [1.947, 3.394, 5.233], [3.165, 8.534, 10.65], [7.159, 4.356, 3.843], [0.397, 6.529, 6.672], [5.22, 6.842, 10.235], [8.935, 6.267, 7.766], [2.704, 1.036, 10.278], [10.032, 8.851, 6.852], [6.61, 8.038, 3.393], [3.844, 2.384, 0.96], [10.83, 10.043, 4.476], [4.88, 4.882, 8.028], [5.022, 6.986, 1.583], [3.879, 2.551, 6.886], [4.216, 8.393, 4.827], [8.235, 10.925, 3.17], [3.344, 5.309, 0.334], [9.189, 1.322, 0.839], [3.223, 10.81, 5.08], [2.004, 8.888, 3.58], [0.293, 0.891, 0.247], [0.779, 7.854, 11.206], [5.872, 4.731, 0.575], [9.438, 7.857, 10.869]], "Si": [[7.654, 11.155, 4.626], [1.717, 7.383, 7.144], [10.461, 1.184, 7.933], [9.15, 5.26, 9.044], [10.226, 10.197, 5.924], [4.822, 5.949, 0.248], [1.327, 3.387, 3.636], [6.567, 7.555, 1.857], [1.65, 0.11, 11.103], [3.555, 3.25, 5.45], [2.839, 9.247, 4.924], [1.691, 8.673, 10.094], [4.195, 1.514, 10.793], [8.436, 2.459, 1.7], [8.109, 2.832, 7.373], [10.559, 8.233, 0.736], [4.455, 5.751, 6.711]]}}, "run_times": ["melt and quench on the learned potential PET-MAD-S 1.6 (with VASP's single points, to correct its pressure), 6 runs (96 to 103 atoms): 4,300 to 9,595 s each on 4 vCPUs (AMD EPYC, Intel Xeon).", "r²SCAN+rVV10 relaxation in VASP, 6 runs (96 to 103 atoms): 261 to 1,054 s each on 16 vCPUs (AMD EPYC, Intel Xeon).", "r²SCAN response to a field in VASP, 4 runs (96 to 103 atoms): 1,079 to 2,800 s each on 16 vCPUs (AMD EPYC, Intel Xeon).", "r²SCAN+rVV10 force constants in VASP, 4 runs (96 to 103 atoms): 420 to 845 s each on 16 vCPUs (AMD EPYC, Intel Xeon).", "r²SCAN+rVV10 elastic constants in VASP, 6 runs (96 to 103 atoms): 762 to 1,144 s each on 16 vCPUs (AMD EPYC, Intel Xeon).", "HSE06 levels in VASP, 4 runs (96 to 103 atoms): 206 to 269 s each on 16 vCPUs (AMD EPYC, Intel Xeon).", "r²SCAN optical spectrum in VASP, 4 runs (96 to 103 atoms): 555 to 1,009 s each on 16 vCPUs (AMD EPYC, Intel Xeon)."]}